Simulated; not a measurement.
{"formula": "MgCdZn2S4", "space_group": "I-42m", "property": "spin–orbit splittings at the band edges", "method": {"name": "r²SCAN with spin–orbit coupling", "program": "dft", "known_error": "In our tests on 11 semiconductors with no atom heavier than tellurium, r²SCAN's split-off energies were typically 5% under the measured ones (in Carrier and Wei, arXiv:cond-mat/0403409), while its gaps are usually too narrow, and its spin splittings have had only one test against measurement (Sakano et al., arXiv:1205.3005)."}, "notes": ["The bands, and so the gap, were made self-consistent with spin–orbit coupling, with no atom moved.", "The remaining notes are on the crystal's structure and ground state.", "The gap in r²SCAN is typically 20 to 30% too narrow, by our tests."], "structure": {"cell": {"a": 5.55, "c": 11.26}, "sites": [["Mg", "2a", 0, 0, 0], ["Cd", "2b", 0, 0, 0.5], ["Zn", "4d", 0, 0.5, 0.25], ["S", "8i", 0.2425, 0.2425, 0.1347]], "relaxed_in": "r²SCAN", "starting_structure": "a calculated one from the Alexandria database"}, "values": {"r²SCAN_gap_without_the_coupling_eV": 2.62, "r²SCAN_gap_with_the_coupling_eV": 2.6, "valence_top_at": "Γ", "conduction_bottom_at": "Γ", "valence_split_off_energy_eV": 0.059, "valence_spin_splitting_meV": 0, "valence_spin_splitting_coefficient_α_eV_Å": "under 0.05", "conduction_spin_splitting_meV": 0, "conduction_spin_splitting_coefficient_α_eV_Å": "under 0.05"}, "ground_state": {"method": "r²SCAN", "program": "dft", "energy_above_hull_meV_per_atom": 25, "magnetic_order": "none"}, "notes_on_the_results": {"notes": ["Without the coupling, the valence edge at Γ has three levels within 34 meV. With it, the second pair of levels there lies 18 meV lower than the first, and the third 75 meV lower. That fits one threefold level which the crystal field has split, with a split-off energy of 59 meV, though the levels' orbitals weren't examined.", "Without the coupling, the conduction edge isn't a threefold level that lies clear of the other bands, so it gets no split-off energy.", "Spins at the valence edge: the band's two branches lie within 1 meV of each other. Near Γ they have no splitting that is linear in k, or one with a coefficient under 0.05 eV Å.", "Spins at the conduction edge: the band's two branches lie within 1 meV of each other. Near Γ they have no splitting that is linear in k, or one with a coefficient under 0.05 eV Å."]}, "run_times": {"this_property": ["r²SCAN+SOC single point with band energies (8 atoms, 75 k-points, with a search for the band edges): 34 s on 16 vCPUs (AMD EPYC)."]}}